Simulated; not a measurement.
{"formula": "SrIrPdSn2", "space_group": "P4/nmm", "property": "electric field gradients and quadrupole couplings", "method": {"name": "r²SCAN", "program": "our DFT code", "known_error": "These runs use's own PAW data, which differ from the ground state's."}, "notes": ["The gradients are for atoms at rest. Vzz is the tensor's principal value of largest size. A coupling is the size of eQVzz/h, for the isotope's tabulated quadrupole moment Q (Stone, IAEA, INDC(NDS)-0833, 2021). A site's number counts its element's sites in the structure's order.", "Spin–orbit coupling is left out, which can move the gradients at and beside Ir and Sn. In our tests it moved some heavy elements' by next to nothing, and Bi's in Bi₂Se₃ by over half."], "caution": "Some of these results are doubtful; see the notes after them.", "values": {"sites": {"Sr": {"Vzz_1e21_V_per_m2": 1.74, "asymmetry": 0.0, "isotope": "87Sr", "quadrupole_coupling_size_MHz": 12.8, "highest_NQR_line_MHz": 2.14}, "Ir": {"Vzz_1e21_V_per_m2": -1.98, "asymmetry": 0.0, "Vzz_axis": "along c (towards a neighbouring Sn)", "isotope": "191Ir", "quadrupole_coupling_size_MHz": 39.0, "highest_NQR_line_MHz": 19.5}, "Pd": {"Vzz_1e21_V_per_m2": 7.73, "asymmetry": 0.0, "isotope": "105Pd", "quadrupole_coupling_size_MHz": 123, "highest_NQR_line_MHz": 37.0}, "Sn1": {"Vzz_1e21_V_per_m2": -3.66, "asymmetry": 0.0}, "Sn2": {"Vzz_1e21_V_per_m2": -8.47, "asymmetry": 0.0}}}, "structure": {"origin_choice": 2, "cell": {"a": 4.713, "c": 10.296}, "sites": [["Sr", "2c", 0.25, 0.25, 0.2457], ["Ir", "2c", 0.25, 0.25, 0.6258], ["Pd", "2a", 0.75, 0.25, 0], ["Sn", "2b", 0.75, 0.25, 0.5], ["Sn", "2c", 0.25, 0.25, 0.8774]], "relaxed_in": "r²SCAN", "starting_structure": "a calculated one from the Open Quantum Materials Database"}, "ground_state": {"method": "r²SCAN", "program": "our DFT code", "energy_above_hull_meV_per_atom": 0, "magnetic_order": "none"}, "notes_on_the_results": {"notes": ["At Ir, a coarser mesh of k-points changes the gradient by 10%.", "By Löwdin's projections in our DFT code, Ir's d orbitals hold 8.25 electrons, and dxy + dx²−y² − (dxz + dyz)/2 − dz² is −0.01, with z along the axis of Vzz. These counts move charge from anions to cations, so they compare only between sites with like neighbours, and to about 0.03 electron. A positive imbalance makes Vzz more positive, but uneven p orbitals, which aren't counted, often outweigh it.", "The gradient at Pd is what is left of large parts that cancel. In our repeats of gradients over 0.3 × 10²¹ V/m² that passed our other checks, our DFT code's and VASP's sizes differed by over a quarter at 3 of 36 sites of Pd.", "The gradient at Ir is less sure than the known error says.", "At Sr, Pd, Sn1 and Sn2, a coarser mesh of k-points may change the gradient by up to a quarter, or by 0.04 × 10²¹ V/m² where it is small."]}, "run_times": {"this_property": ["Our DFT code, r²SCAN single point with electric field gradients (10 atoms, 1,690 k-points): 72 s on 4 vCPUs (Intel Xeon).", "Our DFT code, r²SCAN single point with electric field gradients on a coarser k-mesh as a check (10 atoms, 784 k-points): 70 s on 4 vCPUs (Intel Xeon).", "Our DFT code, r²SCAN single point (10 atoms, 384 k-points): 27 s on 4 vCPUs (AMD EPYC).", "Together these used 11 vCPU-minutes."]}}